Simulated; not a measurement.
{"formula": "TeO2", "space_group": "P4_12_12", "property": "electronic permittivity and Born charges", "method": {"name": "HSE06 perturbation theory, with the ions held, on the structure from r²SCAN", "program": "dft", "known_error": "In our tests of HSE06 on 19 crystals without moments, the electronic permittivity was typically 2% from the measured one, and at worst 35% too low."}, "notes": ["The indices and the reflectance, at normal incidence, hold well below the gap and above the vibrations, and the polarisability is by Clausius and Mossotti's relation. A single permittivity is a mean over directions, and the single index and the reflectance follow from the mean electronic permittivity. The principal indices are listed lowest first, and the birefringence is their spread.", "Tensors have x along a and y in the plane of a and b, and a Born tensor is that of the atom at its site's listed position, with a row for each direction of the field.", "The structure's stability wasn't tested in HSE06.", "The values leave out spin–orbit coupling.", "The remaining notes are on the crystal's structure and ground state.", "The gap in r²SCAN is typically 20 to 30% too narrow, by our tests."], "structure": {"cell": {"a": 4.845, "c": 7.704}, "sites": [["Te", "4a", 0.0299, 0.0299, 0], ["O", "8b", 0.1389, 0.262, 0.184]], "relaxed_in": "r²SCAN", "starting_structure": "a calculated one from the Materials Project"}, "values": {"electronic_permittivity": 4.72, "refractive_index": 2.17, "principal_refractive_indices": [2.13, 2.13, 2.259], "birefringence": 0.129, "reflectance_below_the_gap": 0.137, "electronic_polarisability_Å3_per_formula_unit": 5.98, "electronic_permittivity_tensor": [[4.54, 0, 0], [0, 4.54, 0], [0, 0, 5.1]], "born_charges_e": [{"site": "Te", "mean": 4.84, "tensor": [[4.7, -1.62, 0.2], [-1.62, 4.7, -0.2], [0.96, -0.96, 5.13]]}, {"site": "O", "mean": -2.42, "tensor": [[-2.08, -0.84, -0.36], [-1.54, -2.62, -0.85], [-1.24, -1.16, -2.57]]}]}, "measured": ["The measured refractive index is 2.348, for light of 1,060 nm polarised along c (quoted by Tretiakov et al., Acta Physica Polonica A, 2015).", "The measured refractive index is 2.204, for light of 1,060 nm polarised in the basal plane (quoted by Tretiakov et al., Acta Physica Polonica A, 2015).", "An index that is measured with visible or near-infrared light lies above its long-wavelength limit, and the more so the nearer the light is to the gap.", "Measured: electronic permittivity 5.38 (alpha, tetragonal paratellurite, single crystal, along c, 300 K, FT-IR reflectance).", "Measured: refractive index 2.26 (at 633 nm).", "Measured: refractive index 2.41 (paratellurite, single crystal).", "Measured: size of the birefringence 0.16 (paratellurite, single crystal, at 589 nm)."], "ground_state": {"method": "r²SCAN", "program": "dft", "energy_above_hull_meV_per_atom": 0, "magnetic_order": "none"}, "notes_on_the_results": {"notes": ["The field's k-mesh was a little too coarse. So the response is corrected by two thirds of the change that r²SCAN shows from that mesh to a converged one, since HSE06's electronic permittivity changed by about that share in our tests. Uncorrected, its mean is 4.70.", "The remaining notes are on the crystal's structure and ground state.", "The crystal's relaxation began in space group P2_12_12_1 with 12 atoms in the primitive cell, and ended within 0.03 Å of the higher symmetry of space group P4_12_12."]}, "run_times": {"this_property": ["HSE06 single point (12 atoms, 18 k-points): 30 s on 16 vCPUs (AMD EPYC).", "HSE06 DFPT permittivity and Born charges with their ground state (12 atoms, 18 k-points): 2.8 min on 16 vCPUs (AMD EPYC).", "r²SCAN DFPT permittivity and Born charges with their ground state (12 atoms, 18 k-points): 27 s on 4 vCPUs (AMD EPYC).", "r²SCAN DFPT permittivity and Born charges with their ground state (12 atoms, 75 k-points, 144-point k-mesh for the field's response in a reduced basis): 84 s on 16 vCPUs (AMD EPYC).", "Together these used 77 vCPU-minutes."]}}